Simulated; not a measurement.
{"material": "amorphous SiO₂/largely crystalline HfO₂ with an oxide layer of 75% Tl and 25% Lu", "family": "dipole layers between amorphous silica and largely crystalline hafnia", "design": {"dopant": "Tl", "codopant": "Lu", "share": 25}, "added_cations_1e14_per_cm2": {"Lu": 1.81, "Tl": 5.44}, "method": "Learned potentials made this structure. NEP89 quenched the two films, and PET-MAD relaxed them, and then, with every mass set to 25 u, melted the middle of the stack at 5000 K, held it at 3200 K for 4.5 ps, cooled it to 1400 K in 9 ps and then to 100 K, and relaxed it. r²SCAN at 500 eV (PAW, Γ point, dipole correction) then relaxed it for up to 12 steps, towards 0.12 eV/Å. Atoms tagged 0 stayed where the potentials put them, and those tagged 2 moved as one body. The undoped stacks' and crystalline oxides' values were calculated beforehand in the DFT code, with the same PAW files. A threshold shift is the vacuum step of a blank, which is the same stack with a layer of HfO₂, less this stack's.", "check_against_measurements": "This method missed its check: for six elements, differences between mean shifts were 0.32 V off, where 0.25 was allowed and predicting no change gives 0.44. That supports a large change's direction, and not its size. The other quantities are unchecked. No measured shift was compared for Lu. No measured shift was compared for Tl.", "limits": "There is no silicon channel, gate metal or fixed charge, and the layer was put at the interface by hand. The potentials have no explicit long-range electrostatics. PET-MAD's energies favour large dipoles more than r²SCAN's do, so it probably exaggerates differences between layers. The slab's free faces can set its gap. The melt's height is fixed by an assumed volume for each oxide, which the added thickness mostly repeats.", "note": "This is one small glass. Its step scatters from glass to glass by 0.6 to 1.2 V, depending on the layer, so only the mean of many is a prediction. A state's shares are as the DFT code divides it among the atoms, and another division would give other shares.", "zero_of_the_shifts": "The blank only adds HfO₂ to HfO₂, which should shift nothing, yet its vacuum step lies 0.26 ± 0.05 V from that of the stack with no layer, for an unknown cause. So the zero of these shifts is unsure by about that much, and those from the blank were mostly more negative than the measured ones.", "threshold_shift_of_all_cells_V": {"mean": -0.872, "standard_error": 0.071, "cells": 125, "mean_from_the_stack_with_no_layer": -0.607}, "r2SCAN": {"vacuum_step_hafnia_less_silica_eV": 0.032, "slab_gap_eV": 3.224, "highest_filled_state_shares": {"O": 0.59, "Si": 0.0, "Hf": 0.02, "Tl": 0.36, "Lu": 0.02}, "lowest_empty_state_shares": {"O": 0.56, "Si": 0.14, "Hf": 0.05, "Tl": 0.23, "Lu": 0.02}, "threshold_shift_V": -1.532, "largest_force_left_eV_per_angstrom": 0.094, "dopants": {"Lu": {"effective_coordination_number": 4.69, "oxygen_bond_angstrom": 2.188, "share_of_its_oxygens_on_Si": 0.36, "share_of_its_oxygens_on_Hf": 0.55}, "Tl": {"effective_coordination_number": 3.97, "oxygen_bond_angstrom": 2.664, "share_of_its_oxygens_on_Si": 0.4, "share_of_its_oxygens_on_Hf": 0.6}}, "Si_O_Si_bridges": 45, "oxygens_on_one_Si": 5, "O_O_bonds": 0}, "structure_from_the_learned_potentials": {"cell_angstrom": [10.5, 10.5, 29.0], "elements": "O Si O O O O Si O O O Si O O O Si O O Si O Si O Si O O O Si O Si Si O Si Si O O O O Si O O O O O Si O O O O O Si Si Si Si O O O O O O O O Si O O Si Si Si O O Si O Si O O Hf O Hf Hf Hf Hf O Hf O Hf Hf O O Hf O Hf O Hf O Hf O O Hf O O O Hf O Hf O O O O O O O O O O Hf O O O O O O O O O O O Hf Hf Hf O Hf O O Hf O O O O Hf O Hf O Hf O O O Tl O O Tl Tl O Lu O Tl Tl Lu Tl O O", "tags": "01010000100110100100010101110100001000111101111011010101101111101001001111221122122112121211222211111221222112212122211112221221111212111222212111111111111111", "positions_angstrom": [[2.121, 7.28, 5.177], [6.759, 8.694, 9.85], [10.264, 1.556, 7.912], [5.332, 3.583, 13.384], [2.691, 8.242, 7.667], [8.355, 8.876, 6.732], [4.831, 10.38, 6.061], [0.05, 10.174, 5.952], [7.007, 1.553, 13.353], [6.27, 8.581, 8.3], [0.687, 0.964, 6.689], [2.443, 10.302, 11.997], [1.538, 2.765, 9.784], [10.127, 7.461, 5.548], [1.546, 9.029, 12.467], [0.096, 8.623, 7.964], [5.405, 4.219, 6.327], [5.264, 6.026, 10.053], [1.073, 3.748, 7.517], [0.381, 2.865, 8.672], [3.674, 9.359, 5.483], [9.397, 3.733, 11.059], [3.021, 3.514, 5.654], [8.37, 8.968, 10.04], [0.8, 4.905, 5.193], [5.287, 5.097, 12.847], [6.756, 5.876, 12.95], [5.47, 1.976, 13.488], [0.868, 6.426, 5.761], [5.238, 4.896, 11.186], [1.425, 3.586, 5.942], [3.498, 0.993, 8.284], [4.831, 1.484, 5.587], [4.603, 10.494, 7.654], [8.587, 10.346, 12.33], [6.742, 6.724, 6.57], [9.913, 8.779, 6.502], [4.023, 2.496, 7.886], [3.464, 0.875, 9.887], [2.451, 5.058, 11.034], [9.518, 1.603, 14.162], [8.572, 5.124, 11.216], [6.857, 8.356, 6.814], [4.012, 7.005, 10.25], [2.32, 7.581, 12.155], [9.637, 3.561, 9.462], [6.714, 6.895, 10.408], [1.055, 6.288, 7.38], [2.54, 6.666, 10.84], [7.707, 6.352, 11.75], [1.317, 7.613, 8.27], [9.078, 9.055, 11.52], [0.813, 2.128, 5.539], [0.184, 9.045, 11.569], [2.126, 0.716, 7.431], [4.7, 1.144, 12.305], [2.647, 2.5, 11.958], [6.137, 9.443, 5.818], [8.707, 2.43, 11.676], [1.418, 7.181, 9.803], [3.306, 1.064, 11.484], [0.323, 3.907, 11.83], [4.219, 6.015, 13.556], [5.452, 5.758, 6.941], [8.55, 1.379, 12.934], [3.242, 7.932, 6.149], [4.287, 6.706, 6.334], [5.834, 9.392, 10.875], [4.372, 2.923, 6.343], [5.309, 5.519, 8.547], [1.766, 3.593, 11.166], [8.529, 7.654, 12.219], [2.662, 10.445, 18.049], [5.97, 1.952, 16.666], [2.46, 3.414, 21.802], [4.211, 4.828, 22.287], [0.506, 4.025, 18.43], [9.634, 1.207, 19.756], [4.21, 10.075, 22.301], [5.965, 5.94, 22.007], [6.014, 6.955, 19.715], [9.459, 3.41, 21.806], [0.71, 4.825, 22.287], [2.443, 6.587, 19.565], [1.553, 6.038, 15.352], [2.46, 0.688, 22.005], [9.496, 6.708, 19.913], [4.209, 8.701, 23.773], [4.342, 4.076, 18.58], [7.706, 3.452, 23.76], [4.001, 8.915, 17.901], [4.466, 3.323, 16.76], [9.461, 2.159, 23.389], [2.46, 8.662, 21.817], [4.207, 3.456, 23.758], [0.711, 10.074, 22.301], [9.448, 0.327, 18.014], [7.699, 5.3, 20.191], [9.094, 2.976, 18.893], [7.716, 4.35, 18.326], [4.154, 7.771, 19.757], [7.712, 4.826, 22.291], [0.71, 6.26, 23.818], [5.966, 8.33, 18.078], [4.211, 1.017, 23.818], [5.957, 3.416, 21.804], [5.958, 8.663, 21.818], [0.984, 2.277, 19.292], [6.26, 2.922, 18.768], [0.711, 1.016, 23.819], [0.713, 3.454, 23.758], [7.899, 7.887, 19.588], [2.461, 7.407, 23.397], [3.914, 2.387, 19.599], [7.716, 6.26, 23.821], [9.46, 0.683, 22.01], [5.962, 0.688, 22.007], [2.739, 7.382, 17.769], [7.565, 3.273, 16.505], [7.457, 0.548, 16.348], [0.669, 7.636, 19.487], [9.462, 5.938, 22.003], [9.458, 8.659, 21.816], [4.21, 6.261, 23.817], [5.725, 1.296, 19.894], [7.709, 10.073, 22.303], [5.961, 2.164, 23.388], [5.605, 0.456, 18.063], [2.44, 0.915, 19.722], [7.658, 0.409, 20.054], [3.973, 8.816, 15.894], [2.461, 2.164, 23.387], [0.685, 10.462, 20.255], [2.459, 5.94, 22.002], [2.425, 4.796, 18.346], [8.431, 8.369, 16.72], [7.626, 9.645, 17.863], [7.711, 1.014, 23.823], [9.462, 7.406, 23.397], [0.711, 8.701, 23.773], [5.962, 7.409, 23.398], [4.265, 5.325, 20.206], [7.706, 8.7, 23.774], [5.974, 5.539, 18.201], [2.388, 3.815, 15.104], [0.23, 3.361, 16.589], [4.245, 10.433, 20.254], [0.467, 8.649, 17.07], [9.824, 5.733, 15.234], [0.624, 5.188, 20.211], [9.219, 1.847, 16.254], [1.492, 8.936, 14.044], [2.473, 0.492, 15.466], [5.871, 9.267, 13.277], [2.907, 7.363, 14.705], [6.618, 6.999, 15.894], [5.015, 1.437, 14.922], [9.435, 5.541, 18.163]]}, "structure_after_r2SCAN": {"cell_angstrom": [10.5, 10.5, 29.0], "elements": "O Si O O O O Si O O O Si O O O Si O O Si O Si O Si O O O Si O Si Si O Si Si O O O O Si O O O O O Si O O O O O Si Si Si Si O O O O O O O O Si O O Si Si Si O O Si O Si O O Hf O Hf Hf Hf Hf O Hf O Hf Hf O O Hf O Hf O Hf O Hf O O Hf O O O Hf O Hf O O O O O O O O O O Hf O O O O O O O O O O O Hf Hf Hf O Hf O O Hf O O O O Hf O Hf O Hf O O O Tl O O Tl Tl O Lu O Tl Tl Lu Tl O O", "tags": "01010000100110100100010101110100001000111101111011010101101111101001001111221122122112121211222211111221222112212122211112221221111212111222212111111111111111", "positions_angstrom": [[2.121, 7.28, 5.177], [6.715, 8.666, 9.869], [10.264, 1.556, 7.912], [5.273, 3.527, 13.367], [2.691, 8.242, 7.667], [8.355, 8.876, 6.732], [4.831, 10.38, 6.061], [0.05, 10.174, 5.952], [6.935, 1.505, 13.32], [6.27, 8.581, 8.3], [0.687, 0.964, 6.689], [2.379, 10.279, 12.0], [1.533, 2.772, 9.776], [10.127, 7.461, 5.548], [1.464, 9.007, 12.435], [0.096, 8.623, 7.964], [5.405, 4.219, 6.327], [5.239, 5.988, 10.061], [1.073, 3.748, 7.517], [0.381, 2.865, 8.672], [3.674, 9.359, 5.483], [9.36, 3.668, 11.072], [3.021, 3.514, 5.654], [8.33, 8.916, 10.019], [0.8, 4.905, 5.193], [5.193, 5.033, 12.811], [6.64, 5.859, 12.925], [5.393, 1.916, 13.408], [0.868, 6.426, 5.761], [5.187, 4.82, 11.148], [1.425, 3.586, 5.942], [3.498, 0.993, 8.284], [4.831, 1.484, 5.587], [4.603, 10.494, 7.654], [8.512, 10.262, 12.318], [6.742, 6.724, 6.57], [9.913, 8.779, 6.502], [4.023, 2.496, 7.886], [3.384, 0.831, 9.865], [2.401, 5.037, 11.025], [9.4, 1.44, 14.202], [8.489, 5.027, 11.25], [6.857, 8.356, 6.814], [3.99, 6.97, 10.257], [2.266, 7.568, 12.146], [9.623, 3.537, 9.468], [6.689, 6.835, 10.398], [1.055, 6.288, 7.38], [2.519, 6.64, 10.847], [7.648, 6.287, 11.754], [1.317, 7.613, 8.27], [9.026, 8.989, 11.503], [0.813, 2.128, 5.539], [0.133, 9.019, 11.497], [2.126, 0.716, 7.431], [4.693, 1.14, 12.158], [2.591, 2.458, 11.95], [6.137, 9.443, 5.818], [8.712, 2.339, 11.682], [1.416, 7.167, 9.792], [3.251, 1.027, 11.465], [0.283, 3.873, 11.833], [4.062, 5.92, 13.457], [5.452, 5.758, 6.941], [8.476, 1.287, 12.929], [3.242, 7.932, 6.149], [4.287, 6.706, 6.334], [5.8, 9.305, 10.927], [4.372, 2.923, 6.343], [5.309, 5.519, 8.547], [1.729, 3.573, 11.178], [8.51, 7.572, 12.188], [2.286, 10.163, 17.996], [5.64, 1.672, 16.607], [2.077, 3.067, 21.725], [3.827, 4.482, 22.211], [0.145, 3.714, 18.385], [9.264, 0.873, 19.697], [3.826, 9.729, 22.224], [5.581, 5.594, 21.93], [5.629, 6.641, 19.68], [9.076, 3.064, 21.729], [0.326, 4.479, 22.211], [2.077, 6.284, 19.456], [1.24, 5.868, 15.143], [2.076, 0.342, 21.928], [9.129, 6.383, 19.853], [3.826, 8.355, 23.696], [3.974, 3.75, 18.527], [7.323, 3.106, 23.683], [3.659, 8.65, 17.872], [4.085, 2.97, 16.715], [9.078, 1.813, 23.313], [2.076, 8.315, 21.741], [3.823, 3.11, 23.682], [0.328, 9.727, 22.224], [9.099, -0.024, 17.96], [7.333, 4.945, 20.129], [8.735, 2.608, 18.719], [7.346, 4.041, 18.274], [3.768, 7.455, 19.706], [7.329, 4.479, 22.214], [0.326, 5.913, 23.742], [5.607, 8.025, 18.067], [3.827, 0.67, 23.741], [5.574, 3.069, 21.727], [5.574, 8.317, 21.741], [0.605, 1.958, 19.232], [5.901, 2.597, 18.709], [0.327, 0.669, 23.742], [0.33, 3.108, 23.681], [7.526, 7.54, 19.548], [2.077, 7.06, 23.32], [3.548, 2.064, 19.544], [7.332, 5.913, 23.744], [9.076, 0.336, 21.933], [5.579, 0.342, 21.93], [2.405, 7.101, 17.67], [7.204, 2.995, 16.437], [7.132, 0.268, 16.271], [0.29, 7.302, 19.374], [9.078, 5.592, 21.926], [9.075, 8.313, 21.739], [3.827, 5.914, 23.74], [5.346, 0.965, 19.824], [7.325, 9.727, 22.226], [5.577, 1.817, 23.311], [5.242, 0.141, 17.976], [2.059, 0.606, 19.681], [7.282, 0.08, 19.975], [3.728, 8.615, 15.865], [2.078, 1.818, 23.31], [0.307, 10.14, 20.186], [2.076, 5.594, 21.926], [2.062, 4.486, 18.27], [8.012, 8.059, 16.644], [7.252, 9.358, 17.78], [7.327, 0.668, 23.746], [9.078, 7.06, 23.32], [0.327, 8.355, 23.696], [5.579, 7.062, 23.322], [3.89, 5.004, 20.136], [7.322, 8.354, 23.697], [5.601, 5.216, 18.145], [2.1, 3.621, 15.01], [-0.07, 3.132, 16.506], [3.869, 10.097, 20.165], [0.09, 8.312, 16.886], [9.532, 5.292, 15.139], [0.246, 4.863, 20.138], [8.901, 1.594, 16.288], [1.315, 8.872, 14.001], [2.166, 0.341, 15.51], [5.794, 9.215, 13.487], [2.659, 7.198, 14.624], [6.244, 6.63, 15.909], [4.836, 1.282, 14.761], [9.059, 5.21, 18.096]]}, "run_times": ["melt and quench of 2 cells with the learned potential PET-MAD, 64 runs (158 atoms): 1,978 to 5,809 s each on 4 vCPUs (AMD EPYC, Intel Xeon).", "r²SCAN relaxation, 126 runs (158 atoms): 113 to 1,008 s each on 16 vCPUs (AMD EPYC, Intel Xeon).", "HSE06 single point, 3 runs (158 atoms): 393 to 486 s each on 16 vCPUs (AMD EPYC)."]}